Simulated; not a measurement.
{"formula": "MgAuZn2", "space_group": "Pmmn", "property": "plasma frequency and Fermi velocity", "method": {"name": "r²SCAN", "program": "The DFT code and BoltzTraP2 26.3.1", "known_error": "In our tests on 28 metals, its plasma frequencies missed the measured ones by 13% in the median and were mostly too high, most of all in the magnets Fe and FeSn, at 1.7 and 2.6 times the measured."}, "notes": ["BoltzTraP2 interpolated the bands from 1790 irreducible k-points. The sums over the Fermi surface are at 300 K, without spin–orbit coupling. The plasma frequency is Drude's, unscreened. All electrons are taken to have one mean free path λ, which isn't calculated. Correlations that make electrons heavier are left out."], "structure": {"origin_choice": 2, "cell": {"a": 4.556, "b": 5.691, "c": 4.866}, "sites": [["Mg", "2a", 0.25, 0.25, 0.1449], ["Au", "2b", 0.25, 0.75, 0.1759], ["Zn", "4e", 0.25, 0.5062, 0.6579]], "relaxed_in": "r²SCAN", "starting_structure": "a calculated one from the Alexandria database"}, "values": {"plasma_frequency_eV": 6.72, "rms_fermi_velocity_1e5_m_per_s": 11.6, "resistivity_times_mean_free_path_1e-16_ohm_m2": 13.2, "lowest_plasma_frequency_eV": 5.75, "highest_plasma_frequency_eV": 7.67, "resistivity_times_mean_free_path_along_best_axis_1e-16_ohm_m2": 10.8, "resistivity_times_mean_free_path_along_worst_axis_1e-16_ohm_m2": 16.0}, "ground_state": {"method": "r²SCAN", "program": "dft", "energy_above_hull_meV_per_atom": 25, "magnetic_order": "none"}, "notes_on_the_results": {"notes": ["The plasma frequency is 7.67 eV along a, 6.60 along b and 5.75 along c, with a root mean square of 6.72. On their own k-mesh, these sums have 0.20 states per eV and atom at the Fermi level.", "The resistivity times λ is 10.8 × 10⁻¹⁶ Ω m² along a, 13.9 along b and 16.0 along c, with a harmonic mean of 13.2."]}, "run_times": {"this_property": ["r²SCAN single point with band energies (8 atoms, 360 k-points, bands at 108 k-points): 16 s on 4 vCPUs (AMD EPYC).", "r²SCAN single point with band energies, 6 runs (8 atoms, 360 k-points): from 6 s (bands at 280 k-points) to 19 s (bands at 1,790 k-points) on 16 vCPUs (AMD EPYC), summing to 69 s.", "BoltzTraP2, band interpolation and Boltzmann transport, 4 runs (8 atoms, 4 bands): from 10 s (280 irreducible k-points) to 26 s (1,790 irreducible k-points) on 4 vCPUs (Intel Xeon), summing to 63 s.", "Together these used 24 vCPU-minutes."]}}